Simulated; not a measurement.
{"formula": "BaS2", "space_group": "C2/c", "property": "vacancy", "of": {"defect": "Ba vacancy", "charge": 0}, "method": {"name": "r²SCAN+rVV10 supercell, relaxed in a fixed cell", "program": "dft", "known_error": "In 25 pure metals the vacancy's energy was 0.3 eV from the measured one on average and up to 1.1 eV off, and five vacancies other than O's in compounds with a gap were 0.2 to 1.1 eV too low; no alloy or metallic compound was checked, and of magnetic compounds only two oxides, whose O vacancies were 0.3 and 0.9 eV too high."}, "notes": ["It is in a supercell of 72 atoms that repeats every 13.9 Å.", "In the compound the chemical potential of Ba is at most its element's, and wherever it is lower, the vacancy costs less by as much.", "Only the neutral defect was calculated, though in a crystal with a gap a charged one may cost less.", "The remaining notes are on the crystal's structure and ground state.", "The gap in r²SCAN+rVV10 is typically 20 to 30% too narrow, by our tests."], "caution": "Some of these results are doubtful; see the notes after them.", "values": {"formation_energy_with_its_atom_put_in_its_element_eV": 7.02, "element_as": "bcc Ba (space group Im-3m)", "change_of_net_moment_muB": 0.0}, "structure": {"cell": {"a": 9.302, "b": 4.739, "c": 9.03, "beta": 118.32}, "sites": [["Ba", "4e", 0, 0.1437, 0.25], ["S", "8f", 0.1612, 0.353, 0.0221]], "relaxed_in": "r²SCAN+rVV10", "starting_structure": "a measured one from the Crystallography Open Database"}, "ground_state": {"method": "r²SCAN+rVV10", "program": "dft", "energy_above_hull_meV_per_atom": 6, "magnetic_order": "none"}, "notes_on_the_results": {"notes": ["With no atom moved, it would take 7.66 eV in a run without spin, and perhaps far less with spin.", "Relaxing moves the nearest atoms: 8 S by between 1.85 Å inwards and 0.15 Å outwards. The distances that shorten by 0.4 Å or more, to under 3.6 Å, are 1 S–S from 4.80 to 2.07 Å, 1 S–S from 4.34 to 3.29 Å, 1 S–S from 4.38 to 3.43 Å and 1 S–S from 5.66 to 3.53 Å.", "The crystal's gap in r²SCAN+rVV10 is 1.92 eV, and the vacancy leaves no level deep in it, and no free electrons or holes. Its filled levels lie up to about 0.2 eV above the valence band.", "A learned potential (PET-OMat) gave DFT its first guess. It also pushed the atoms around this vacancy to look for other minima, and the lowest that it reached in that way led DFT to the form that counts. Such a search can miss a still lower one. Four further starting structures for DFT had a new bond between two of the vacancy's anions. Those gave no clearly lower form. Also relaxed: the same site from a starting structure with bonded anions, 0.21 eV higher (its largest move is S's 2.06 Å and its shortest new contact is S–S at 2.09 Å); the same site from a starting structure with bonded anions, 0.38 eV higher (its largest move is S's 1.92 Å and its shortest new contact is S–S at 2.13 Å); the same site from its first guess, 0.40 eV higher (its largest move is Ba's 0.12 Å).", "The remaining notes are on the crystal's structure and ground state.", "Learned potentials relaxed some other structures of this formula and put them higher, and DFT didn't calculate them, so one may still be lower."]}, "run_times": {"this_property": ["The learned potential PET-OMat, relaxations of a supercell with a vacancy (71 atoms, 1 defect position): 60 s on 16 vCPUs (AMD EPYC).", "r²SCAN+rVV10 relaxation in a fixed cell, 9 runs (4 k-points): from 28 s (72 atoms, 5 steps) to 85 s (71 atoms, spin-polarised, 5 steps) on 16 vCPUs (AMD EPYC), summing to 7.7 min.", "r²SCAN+rVV10 single point, 18 runs (71 atoms): from 17 s (2×2×2 k-mesh) to 44 s (4 k-points, spin-polarised) on 16 vCPUs (AMD EPYC), summing to 10 min.", "r²SCAN+rVV10 single point, 2 runs (6 atoms): 6 s (48 k-points) and 9 s (96 k-points) on 4 vCPUs (AMD EPYC).", "Together these used 5.0 vCPU-hours.", "Its runs, timed or not, include those on the perfect crystal, but not any shared ones behind its element's energy."]}}